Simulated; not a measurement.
{"formula": "CsMnPuS3", "space_group": "Cmcm", "property": "electric field gradients and quadrupole couplings", "method": {"name": "r²SCAN+rVV10", "program": "dft", "known_error": "In our tests on 74 crystals, none a known magnet or with a U, 83 quadrupole couplings lay typically 10% from the measured ones, but small ones can be far off, and in four salts with nearly degenerate d orbitals Fe's Mössbauer splittings were mostly 1.6 to 3 times too large."}, "notes": ["The gradients are for atoms at rest. Vzz is the tensor's principal value of largest size. A coupling is the size of eQVzz/h, for the isotope's tabulated quadrupole moment Q (Stone, IAEA, INDC(NDS)-0833, 2021). A site's number counts its element's sites in the structure's order.", "Spin–orbit coupling is left out, which can move the gradients at and beside Pu. In our tests it moved some heavy elements' by next to nothing, and Bi's in Bi₂Se₃ by over half.", "The gradients are those of the magnetic state, whose order, uneven filling of the orbitals or slight distortion can give a site a gradient or an asymmetry that the structure's symmetry forbids. Where it makes a site's atoms differ, the largest is given. An NQR line leaves out the hyperfine field of that order, which would split it.", "The remaining notes are on the crystal's structure and ground state.", "A partly filled 5f shell has several states in r²SCAN, and a calculation can end in one that is up to 0.1 eV per atom above the lowest, with another gap and another ranking of the magnetic orders.", "r²SCAN puts the filled 5f levels of plutonium too high and the empty ones too low, so the real gap may be much wider than r²SCAN's.", "The ground state's two gaps alone don't show whether spin–orbit coupling has inverted the bands.", "With spin–orbit coupling a gap in r²SCAN+rVV10 is usually too narrow, unless the bands are inverted, so it needn't be nearer the real one than the gap without.", "r²SCAN+rVV10 can choose the wrong magnetic order, or give one to a crystal that really has none."], "caution": "Some of these results are doubtful; see the notes after them.", "structure": {"cell": {"a": 4.14, "b": 15.112, "c": 10.758}, "sites": [["Cs", "4c", 0, 0.2619, 0.25], ["Mn", "4c", 0, 0.5388, 0.25], ["Pu", "4a", 0, 0, 0], ["S", "4c", 0, 0.9508, 0.25], ["S", "8f", 0, 0.3834, 0.5595]], "relaxed_in": "r²SCAN+rVV10", "starting_structure": "a calculated one from the Alexandria database"}, "values": {"sites": {"Cs": {"Vzz_1e21_V_per_m2": 5.69, "asymmetry": 0.33, "isotope": "133Cs", "quadrupole_coupling_size_MHz": 0.472, "highest_NQR_line_MHz": 0.1}, "Mn": {"Vzz_1e21_V_per_m2": -4.46, "asymmetry": 0.48, "Vzz_axis": "along c", "isotope": "55Mn", "quadrupole_coupling_size_MHz": 35.6, "highest_NQR_line_MHz": 10.3}, "Pu": {"Vzz_1e21_V_per_m2": null}, "S1": {"Vzz_1e21_V_per_m2": 3.28, "asymmetry": 0.46, "isotope": "33S", "quadrupole_coupling_size_MHz": 5.51, "highest_NQR_line_MHz": 2.85}, "S2": {"Vzz_1e21_V_per_m2": 3.12, "asymmetry": 0.33, "isotope": "33S", "quadrupole_coupling_size_MHz": 5.23, "highest_NQR_line_MHz": 2.66}}}, "ground_state": {"method": "r²SCAN+rVV10", "program": "dft", "energy_above_hull_meV_per_atom": 11, "magnetic_order": "ferrimagnetic"}, "notes_on_the_results": {"notes": ["In 10²¹ V/m², Vzz comes out as +20.3 (asymmetry 0.98) at Pu. That isn't given as a value, since the f shell may be partly filled, and this calculation can't be relied on for which of its orbitals are filled.", "By Löwdin's projections, Mn's d orbitals hold 5.39 electrons, and dxy + dx²−y² − (dxz + dyz)/2 − dz² is −0.05, with z along the axis of Vzz. These counts move charge from anions to cations, so they compare only between sites with like neighbours, and to about 0.03 electron. A positive imbalance makes Vzz more positive, but uneven p orbitals, which aren't counted, often outweigh it.", "Where the asymmetry is near 1, Vzz's sign and axis say little.", "The remaining notes are on the crystal's structure and ground state.", "The ground state's moments on plutonium are the spins alone, without the orbital moments that spin–orbit coupling brings. The real moments on plutonium, and their order, may be quite different, or they may vanish."]}, "run_times": {"this_property": ["r²SCAN+rVV10 single point with electric field gradients (12 atoms, 144 k-points, spin-polarised): 43 s on 16 vCPUs (Intel Xeon).", "r²SCAN+rVV10 single point (12 atoms, 144 k-points, spin-polarised): 47 s on 16 vCPUs (Intel Xeon).", "Together these used 24 vCPU-minutes."]}}